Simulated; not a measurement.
{"formula": "FePd5S", "space_group": "P4/mmm", "property": "relaxed structure and formation energy", "method": {"name": "r²SCAN", "program": "dft", "known_error": "On magnetic metals in our tests, it missed measured formation enthalpies by 0.08 eV per atom and volumes by 2% on average. Its competing phases and elements may have used any of our builds. Put on one zero, their energies agreed within 0.13 meV per atom in nine of ten, but about one magnetic run in fifty ended in another state."}, "notes": ["A learned potential took the relaxation's first steps, and DFT finished it. No distortion of lower symmetry was looked for, except any that an order of spins or orbitals brings, so the crystal may be unstable against one.", "The hull is built from a list of measured and predicted phases of these elements, in the same method. Most of those were relaxed by a learned potential and then loosely by DFT, which in a few left the potential's cell as it was.", "In our tests the cohesive energies of 22 transition metals missed by 0.4 eV per atom on average, and a compound carries its elements' errors in proportion.", "The states at the Fermi level are averaged over about 0.1 eV.", "A label such as Pd1 counts that element's sites, in the structure's order.", "Our list of phases has no other structure of this formula, so none was compared.", "r²SCAN can give a metal moments that are too large, or that the real one lacks, and can choose the wrong order."], "values": {"formation_energy_eV_per_atom": -0.202, "energy_above_hull_meV_per_atom": 38, "cohesive_energy_eV_per_atom": 4.22, "band_gap_eV": 0.0, "states_at_fermi_level_per_eV_per_atom": 0.47, "unenhanced_sommerfeld_coefficient_mJ_per_K2_per_mol_of_atoms": 1.1, "density_g_per_cm3": 9.83, "volume_Å3_per_atom": 14.96, "magnetic_order": "antiferromagnetic", "kind_of_order_is_decided_in_this_method": true, "net_moment_μB_per_formula_unit": 0.0, "dimensions_of_bonding": 3, "is_polar": false, "nearest_neighbours_Å": {"Pd–S": 2.47, "Fe–Pd": 2.74, "Pd–Pd": 2.74}, "neighbours": {"Fe": "12 Pd (8 at 2.74 and 4 at 2.77 Å) [cuboctahedron]", "Pd1": "8 Pd at 2.74 Å and 4 Fe at 2.77 Å [cuboctahedron]", "Pd2": "2 S at 2.47 Å (105° apart), 2 Fe at 2.74 Å and 7 Pd (2 at 2.74, 4 at 2.77 and 1 at 3.00 Å)", "S": "8 Pd at 2.47 Å [SPd₈ cube]"}, "shortest_distances_of_other_pairs_Å": {"Fe–Fe": 3.92}, "lowest_mixture_of_other_formulas": [{"formula": "Fe2Pd7", "space_group": "Fmmm", "share_of_atoms": 0.643, "formation_energy_eV_per_atom": -0.157, "structure_is_by_analogy": true}, {"formula": "Pd16S7", "space_group": "I-43m", "share_of_atoms": 0.182, "formation_energy_eV_per_atom": -0.315, "structure_is_from": "the Materials Project"}, {"formula": "PdS", "space_group": "P4_2/m", "share_of_atoms": 0.175, "formation_energy_eV_per_atom": -0.467, "structure_is_from": "the Materials Project"}], "energy_above_that_mixture_meV_per_atom": 38}, "structure": {"cell": {"a": 3.917, "c": 6.826}, "sites": [["Fe", "1a", 0, 0, 0], ["Pd", "1c", 0.5, 0.5, 0], ["Pd", "4i", 0, 0.5, 0.2805], ["S", "1d", 0.5, 0.5, 0.5]], "relaxed_in": "r²SCAN", "before_relaxation": {"source": "a calculated one from the Alexandria database", "space_group": "P4/mmm", "cell": {"a": 3.95, "c": 6.864}, "sites": [["Fe", "1a", 0, 0, 0], ["Pd", "1c", 0.5, 0.5, 0], ["Pd", "4i", 0, 0.5, 0.2823], ["S", "1d", 0.5, 0.5, 0.5]]}}, "notes_on_the_results": {"notes": ["The formation energy is relative to ferromagnetic bcc Fe, fcc Pd (ferromagnetic in r²SCAN, unlike the real metal; the moments lower that metal by about 10 meV per Pd atom) and orthorhombic S₈."]}, "run_times": {"relaxation_and_ground_state": ["The learned potential PET-OMat, first guess at the structure, which DFT may not use (7 atoms): 26 s on 4 vCPUs (AMD EPYC).", "r²SCAN single point, 11 runs: from 10 s (7 atoms, 96 k-points, spin-polarised) to 25 s (14 atoms, 200 k-points, spin-polarised, light settings) on 4 vCPUs (AMD EPYC), summing to 3.2 min.", "r²SCAN single point, 3 runs (14 atoms, spin-polarised): from 10 s (216 k-points, light settings) to 15 s (484 k-points) on 16 vCPUs (AMD EPYC), summing to 40 s.", "r²SCAN relaxation (7 atoms, 384 k-points, spin-polarised, 5 steps): 11 s on 16 vCPUs (AMD EPYC).", "r²SCAN single point with band energies (14 atoms, 484 k-points, bands at 123 k-points, spin-polarised): 24 s on 16 vCPUs (AMD EPYC).", "Together these used 34 vCPU-minutes."]}}